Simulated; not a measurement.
{"formula": "CuAgZn6", "space_group": "P-6m2", "property": "relaxed structure and formation energy", "method": {"name": "r²SCAN", "program": "dft", "known_error": "On alloys and other crystals with few anions or none in our tests, it missed measured formation enthalpies by 0.05 eV per atom and volumes by 1.5% on average. Its competing phases and elements may have used any of our builds. Put on one zero, their energies agreed within 0.13 meV per atom in nine of ten, but about one magnetic run in fifty ended in another state."}, "notes": ["A learned potential took the relaxation's first steps, and DFT finished it. No distortion of lower symmetry was looked for, except any that an order of spins or orbitals brings, so the crystal may be unstable against one.", "The hull is built from a list of measured and predicted phases of these elements, in the same method. Most of those were relaxed by a learned potential and then loosely by DFT, which in a few left the potential's cell as it was.", "In our tests the cohesive energies of 22 transition metals missed by 0.4 eV per atom on average, and a compound carries its elements' errors in proportion.", "The states at the Fermi level are averaged over about 0.1 eV.", "A label such as Zn1 counts that element's sites, in the structure's order.", "The formation energy is relative to fcc Cu, fcc Ag and hcp Zn."], "structure": {"cell": {"a": 5.465, "c": 4.325}, "sites": [["Cu", "1a", 0, 0, 0], ["Ag", "1d", "1/3", "2/3", 0.5], ["Zn", "3j", 0.5037, 0.4963, 0], ["Zn", "3k", 0.8378, 0.1622, 0.5]], "relaxed_in": "r²SCAN", "before_relaxation": {"source": "a calculated one from the Open Quantum Materials Database", "space_group": "P-6m2", "cell": {"a": 5.558, "c": 4.342}, "sites": [["Cu", "1a", 0, 0, 0], ["Ag", "1d", "1/3", "2/3", 0.5], ["Zn", "3j", 0.5039, 0.4961, 0], ["Zn", "3k", 0.838, 0.162, 0.5]]}}, "values": {"formation_energy_eV_per_atom": -0.049, "energy_above_hull_meV_per_atom": 17, "cohesive_energy_eV_per_atom": 2.0, "band_gap_eV": 0.0, "states_at_fermi_level_per_eV_per_atom": 0.21, "unenhanced_sommerfeld_coefficient_mJ_per_K2_per_mol_of_atoms": 0.48, "density_g_per_cm3": 8.37, "volume_Å3_per_atom": 13.99, "magnetic_order": "none", "dimensions_of_bonding": 3, "is_polar": false, "nearest_neighbours_Å": {"Cu–Zn": 2.65, "Zn–Zn": 2.66, "Ag–Zn": 2.7}, "neighbours": {"Cu": "12 Zn (6 at 2.65 and 6 at 2.73 Å) [anticuboctahedron]", "Ag": "12 Zn (6 at 2.70 and 6 at 2.73 Å) [anticuboctahedron]", "Zn1": "8 Zn (2 at 2.67, 4 at 2.68 and 2 at 2.79 Å), 2 Ag at 2.70 Å and 2 Cu at 2.73 Å [anticuboctahedron]", "Zn2": "2 Cu at 2.65 Å, 8 Zn (2 at 2.66, 4 at 2.68 and 2 at 2.81 Å) and 2 Ag at 2.73 Å [anticuboctahedron]"}, "shortest_distances_of_other_pairs_Å": {"Cu–Ag": 3.83}, "lowest_mixture_of_other_formulas": [{"formula": "AgZn5", "space_group": "P-62m", "share_of_atoms": 0.485, "formation_energy_eV_per_atom": -0.032, "structure_is_from": "OQMD"}, {"formula": "Cu17Zn35", "space_group": "P1", "share_of_atoms": 0.382, "formation_energy_eV_per_atom": -0.115, "structure_is_from": "the Materials Project"}, {"formula": "AgZn2", "space_group": "Fd-3m", "share_of_atoms": 0.132, "formation_energy_eV_per_atom": -0.048, "structure_is_by_analogy": true}], "energy_above_that_mixture_meV_per_atom": 17}, "notes_on_the_results": {"notes": ["Another structure of this formula, one from OQMD in space group Pmm2, lies 4 meV per atom below the crystal, which counts as a tie, and has nearly the same volume.", "No lower state came from starting with parallel spins."]}, "run_times": {"relaxation_and_ground_state": ["The learned potential PET-MAD, first guess at the structure, which DFT may not use (8 atoms): 11 s on 4 vCPUs (AMD EPYC).", "r²SCAN single point, 5 runs (8 atoms): from 8 s (392 k-points, light settings) to 17 s (972 k-points) on 4 vCPUs (AMD EPYC), summing to 61 s.", "r²SCAN relaxation (8 atoms, 441 k-points, 4 steps): 14 s on 4 vCPUs (AMD EPYC).", "r²SCAN relaxation (8 atoms, 972 k-points, 6 steps): 13 s on 16 vCPUs (AMD EPYC).", "r²SCAN single point with band energies (8 atoms, 441 k-points, bands at 166 k-points): 20 s on 4 vCPUs (AMD EPYC).", "Together these used 11 vCPU-minutes."]}}